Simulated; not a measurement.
{"formula": "TlAg3Cl2F6", "space_group": "C2/m", "property": "effective masses", "method": {"name": "r²SCAN without spin–orbit coupling or phonons, as the bare bands' conductivity masses, averaged over each edge's carriers at 300 K", "program": "The DFT code and BoltzTraP2 26.3.1", "known_error": "Our tests don't cover masses that fail their checks, or that are from a gap under 0.1 eV."}, "notes": ["Carrier masses, by BoltzTraP2 on the DFT code's bands in r²SCAN without spin–orbit coupling, whose gap is 0.09 eV. They are averaged over the carriers in all of a band edge's valleys at 300 K, with one relaxation time. The figures in these notes are only a guide, and aren't given as values.", "The remaining notes are on the crystal's structure and ground state.", "r²SCAN can choose the wrong magnetic order, or give one to a crystal that really has none."], "caution": "Some of these results are doubtful; see the notes after them.", "structure": {"cell": {"a": 12.694, "b": 6.824, "c": 4.825, "beta": 93.22}, "sites": [["Tl", "2a", 0, 0, 0], ["Ag", "2d", 0, 0.5, 0.5], ["Ag", "4e", 0.25, 0.25, 0], ["Cl", "4i", 0.3254, 0, 0.7055], ["F", "4i", 0.164, 0, 0.1959], ["F", "8j", 0.0692, 0.2319, 0.7635]], "relaxed_in": "r²SCAN", "starting_structure": "a calculated one from the Alexandria database"}, "values": {"electron_mass_mₑ": null, "hole_mass_mₑ": null}, "ground_state": {"method": "r²SCAN", "program": "dft", "energy_above_hull_meV_per_atom": 48, "magnetic_order": "antiferromagnetic"}, "notes_on_the_results": {"notes": ["Electrons: 1.16 mₑ along b, 2.57 along [10−1] and 11.9 at 22° from the normal to the ab plane, with a harmonic mean of 2.25. Their density-of-states mass, with all bands and valleys, is 5.70 mₑ. At the edge's own wavevector, the next band of its spin lies 0.19 eV higher. Among the states within 0.1 eV of the edge, that vertical distance falls to zero.", "Holes: 0.33 mₑ at 4° from [10−1], 3.05 along b and 7.61 at 25° from the normal to the ab plane, with a harmonic mean of 0.86. Their density-of-states mass, with all bands and valleys, is 2.14 mₑ. At the edge's own wavevector, the next band of its spin lies 0.29 eV lower. Among the states within 0.1 eV of the edge, that vertical distance falls to about 0.16 eV.", "The magnetic cell is twice as large as the crystal's primitive cell. That folds the bands, so the next band can be the same one, brought from another wavevector.", "With a gap under 0.1 eV the masses are unsure, since a slight error in the levels could close it, or change a light mass greatly.", "The remaining notes are on the crystal's structure and ground state.", "Without a U, the gap in r²SCAN of a compound with moments on an open d shell can be several times too narrow."]}, "run_times": {"this_property": ["r²SCAN single point with band energies, 9 runs (24 atoms, 200 k-points, spin-polarised): from 49 s (bands at 1 k-point) to 3.5 min (bands at 160 k-points) on 16 vCPUs, summing to 19 min.", "BoltzTraP2, band interpolation and Boltzmann transport (24 atoms, 14 bands, 823 irreducible k-points): 26 s on 4 vCPUs (AMD EPYC).", "Together these used 5.1 vCPU-hours."]}}